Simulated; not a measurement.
{"formula": "K3TlPa2Se6", "space_group": "C2/m", "property": "band gap", "method": {"name": "HSE06, without phonons or spin–orbit coupling", "program": "dft", "known_error": "We have no test on such magnets, and in our tests on four magnetic dioxides of actinides HSE06 missed the measured gap by 0.3 eV on average."}, "notes": ["Whether the gap is direct is judged in the zone of the magnetic cell, which is twice as large as the crystal's primitive cell and folds its bands.", "Spin–orbit coupling, which is left out, splits a partly filled f shell, and may change this gap markedly.", "The remaining notes are on the crystal's structure and ground state.", "Few compounds of Pa have been made, so a missing competing phase is likelier than usual.", "A partly filled 5f shell has several states in r²SCAN, and a calculation can end in one that is up to 0.1 eV per atom above the lowest, with another gap and another ranking of the magnetic orders.", "r²SCAN puts the filled 5f levels of protactinium too high and the empty ones too low, so the real gap may be much wider than r²SCAN's.", "r²SCAN+rVV10 can choose the wrong magnetic order, or give one to a crystal that really has none."], "caution": "The crystal's structure or ground state is in some doubt; see the notes after the results.", "structure": {"cell": {"a": 19.376, "b": 4.318, "c": 9.192, "beta": 103.36}, "sites": [["K", "2a", 0, 0, 0], ["K", "4i", 0.3481, 0, 0.6611], ["Tl", "2c", 0, 0, 0.5], ["Pa", "4i", 0.3332, 0, 0.1671], ["Se", "4i", 0.1755, 0, 0.6303], ["Se", "4i", 0.1763, 0, 0.0581], ["Se", "4i", 0.4767, 0, 0.2356]], "relaxed_in": "r²SCAN+rVV10", "starting_structure": "a calculated one from the Alexandria database"}, "values": {"band_gap_eV": 1.87, "gap_type": "indirect", "least_direct_gap_eV": 2.17, "band_gap_with_spin_orbit_eV": null}, "ground_state": {"method": "r²SCAN+rVV10", "program": "dft", "energy_above_hull_meV_per_atom": 35, "band_gap_eV": 0.72, "band_gap_with_spin_orbit_eV": 0.55, "magnetic_order": "antiferromagnetic"}, "notes_on_the_results": {"notes": ["HSE06 with spin–orbit coupling isn't set up here for magnets. The change that the coupling makes in r²SCAN+rVV10 would leave a gap of 1.71 eV, but what it does to this partly filled shell there needn't hold in HSE06.", "The remaining notes are on the crystal's structure and ground state.", "The ground state's moments on protactinium are the spins alone, without the orbital moments that spin–orbit coupling brings. The real moments on protactinium, and their order, may be quite different, or they may vanish.", "The ground state's band edges weren't searched for again with spin–orbit coupling, so its gap with that may be too wide."]}, "run_times": {"this_property": ["HSE06 single point with band energies, 2 runs (24 atoms, 12 k-points, bands at 6 k-points, spin-polarised): 20 min each on 32 vCPUs (Intel Xeon).", "PBEsol+U single point, 2 runs (24 atoms, 4 k-points, spin-polarised): 30 s to 7.0 min each on 4 vCPUs (Intel Xeon).", "PBEsol+U search for the lowest filling of the orbitals (24 atoms, 4 k-points, spin-polarised, light settings): 7.8 min on 4 vCPUs (Intel Xeon).", "Together these used 22 vCPU-hours."]}}